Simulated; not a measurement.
{"fragment": "CH3", "formula": "CH3", "covered_by": "CH2CHCH2*, 4 in the cell, or 2.5 a nm²", "face": "IrSi(011)", "about": "Part of a network of reactions for the thermal atomic layer deposition of IrSi on itself. The slab was cut from the crystal at rev-vdW-DF2's lattice (a = 5.556, b = 3.295, c = 6.265 Å), and is 7.4 Å thick, with its lowest 50% of atoms held and Si outermost. In rev-vdW-DF2 it had the lowest surface energy, by only 1 to 3%, of 38 endings of 9 low-index faces that aren't polar, each in its smallest cell, at chemical potentials midway between those of the film's equilibria with its two neighbouring solids. In rev-vdW-DF2's tests of this slab with Cl, CO and an adatom, a finer k-mesh than the energies' moved an energy of adsorption by up to 0.03 eV (1.6%), and more held layers by 0.07 eV (4.1%), where the percentages are of those energies' mean size.", "method": "Plane-wave PAW DFT in our DFT code. rev-vdW-DF2 made the structures and vibrations, from starts that learned potentials proposed, and r²SCAN+rVV10, optB88-vdW and RPBE are single points on those structures. optB88-vdW is close kin to rev-vdW-DF2, so their agreement shows little. RPBE has no dispersion, so it binds large fragments too weakly, to the slab and to each other. A star marks what is adsorbed. Energies are electronic, with no zero-point energy unless they say so. PET-MAD ran with D3 dispersion. The slab is Ir48Si48, with its lowest 48 atoms held, in a cell of 1.57 nm² by 22.5 Å, with a dipole correction. Its k-mesh is 2×2 shifted for structures and 2×2 shifted for energies, which are extrapolated from a Gaussian smearing of 0.2 eV. Each energy had a search for lower electronic states. rev-vdW-DF2's also tested for a magnet, and the other methods have spin only where it found one. In a bond or a structure the slab's atoms are marked (s) and the layer's (l), and z is from the slab's highest atom under the layer alone. Atoms count as bonded within 1.22 times the sum of their covalent radii plus 0.1 Å, and hollows of different stacking aren't told apart. Wavenumbers are with the slab held still, so by the reduced mass the stretch of a bond to one of its atoms is too low, by up to about half where that atom is much the lighter. The layer is held still too, so the stretch of a heavy atom's bond to one of its light atoms can be several times too low. The layer's copies are spectators, and whatever the equation names is added to them. Every structure has that same count, which stay whole on the slab but are arranged anew, and its energy is taken against the layer alone, as its own search arranged it, which needn't be the lowest way. What is added can squeeze the spectators into the rest of a small cell, which can cost more than on a wide face at this coverage. Only a metal atom that is added, bare or in a complex, may bond to spectators, and not if one of its ligands is their like. Any other bond to one counts as another species, and so as another step. Whether such a layer would form, or last at a process's temperature, isn't tested here.", "the_layer_alone_in_rev-vdW-DF2": {"copies_by_their_bonds": {"C to 1 Ir; C to 1 Si (×2)": 4}}, "known_errors": ["Against 9 binding energies of H, O and small molecules on Ru, Rh and Ir, derived from measurements, the mean absolute error was 0.33 eV (29% of the mean size) in rev-vdW-DF2, 0.49 (43%) in r²SCAN+rVV10, 0.33 (29%) in optB88-vdW and 0.29 (25%) in RPBE. In rev-vdW-DF2, all of them were too strong. RPBE's error is mostly that of NH₃ and two alkanes, which it binds too weakly or not at all. In rev-vdW-DF2, 7 differences between them of over 0.2 eV (0.61 on average) were 25% off, and 100% had the right sign. So rev-vdW-DF2 missed our pass mark (0.2 eV and 25%, with differences under 50% off and 85% right in sign). Trends between faces are barely tested. No measured case had a halogen, a precursor or a large ligand, or was on Mo or a compound.", "That check is of clean faces. Among spectators only two values were checked, water's binding among O on Ru and CO's barrier to burning among O on Rh (with 0.44 of a layer, against the measured 0.5), and the mean absolute error was 0.18 eV (20% of the mean size) in rev-vdW-DF2, 0.33 (37%) in r²SCAN+rVV10, 0.18 (21%) in optB88-vdW and 0.27 (30%) in RPBE. These are too few for a pass.", "A lower arrangement may exist. A fragment that is no step's reactant has seldom had such a start.", "Of 161 random states and tops on covered faces, a search twice as long from another seed found one lower by over 0.1 eV for 29 (18%), by 1.12 eV at most, and only a higher one for 25. It found one for 1 of the 2 that had none.", "In 14 random cases with no spin in the narrower cells, VASP's r²SCAN+rVV10 gave the saddles' heights over their two ends within 0.008 eV of this program's on average (1.0% of their mean size), and 0.04 eV at worst."], "search": "The learned potential PET-MAD relaxed 64 starts, and then 32 changes to the lowest. Some were set aside, as a spectator broke up (14 starts). Another learned potential relaxed the lowest again. DFT relaxed 5 of the proposed structures.", "reaction": "CH3(g) → CH3*", "its_energy_eV": {"covered": {"rev-vdW-DF2": -2.32, "r²SCAN+rVV10": -2.2, "optB88-vdW": -2.36, "RPBE": -1.71, "range": "0.65 eV, 30% of their mean size (0.16 eV without RPBE)", "signs": "agree"}, "clean": {"rev-vdW-DF2": -2.7, "r²SCAN+rVV10": -2.71, "optB88-vdW": -2.66, "RPBE": -2.3}}, "rise_from_the_clean_face_eV": {"rev-vdW-DF2": 0.38, "r²SCAN+rVV10": 0.51, "optB88-vdW": 0.29, "RPBE": 0.59, "range": "0.30 eV, 68% of their mean size (0.22 eV without RPBE)", "signs": "agree"}, "in_rev-vdW-DF2": {"bonded": "C to 1 Si", "bonded_on_the_clean_face": "C to 1 Si", "bonds_to_the_slab_Å": {"C1–Si(s)": [1.91]}, "own_bonds_Å": {"C1–H2": 1.1, "C1–H3": 1.1, "C1–H4": 1.1}, "bader_charge_e": -0.65, "bader_charges_e": {"C1": -0.68, "H2": -0.0, "H3": 0.01, "H4": 0.02}, "work_function_eV": {"the_layer_alone": 4.3, "with_it": 4.19}, "to_the_nearest_spectators_Å": ["H4–H(l) 2.29", "C1–H(l) 2.36", "H4–H(l) 3.30"], "structure_Å": "C1 0.00 0.00 1.89; H2 -0.52 -0.75 2.51; H3 -0.09 0.99 2.37; H4 1.07 -0.25 1.86; Si(s) -0.60 0.07 0.08; H(l) 1.04 -2.51 1.54; H(l) -2.30 0.49 2.07; H(l) 3.98 1.30 1.96"}, "run_times": ["a search for a fragment's layers with the learned potential PET-MAD (208 atoms): 10,047 s on 16 vCPUs (AMD EPYC).", "anneals by molecular dynamics, and relaxations with a learned potential, and not DFT (128 atoms): 137 s on one shared H100.", "relaxations with a learned potential, and not DFT, 2 runs (128 to 132 atoms): 2 s each on one shared H100.", "rev-vdW-DF2 relaxation of a slab in our DFT code, 10 runs (128 to 132 atoms): 89 to 331 s each on 16 vCPUs (AMD EPYC, Intel Xeon).", "rev-vdW-DF2 single point on a slab in our DFT code, with a search for lower electronic states, 4 runs (128 to 132 atoms): 30 to 431 s each on 16 vCPUs (AMD EPYC, Intel Xeon).", "a search for a fragment's poses with the learned potential PET-MAD (100 atoms): 316 s on 16 vCPUs (AMD EPYC).", "a search for a fragment's poses among spectators with the learned potential PET-MAD (132 atoms): 463 s on 16 vCPUs (AMD EPYC).", "r²SCAN+rVV10 single point on a slab in our DFT code, with a search for lower electronic states, 2 runs (128 to 132 atoms): 137 to 321 s each on 16 vCPUs (AMD EPYC, Intel Xeon).", "optB88-vdW single point on a slab in our DFT code, with a search for lower electronic states, 2 runs (128 to 132 atoms): 45 to 47 s each on 16 vCPUs (AMD EPYC).", "RPBE single point on a slab in our DFT code, with a search for lower electronic states, 2 runs (128 to 132 atoms): 27 to 39 s each on 16 vCPUs (AMD EPYC, Intel Xeon).", "rev-vdW-DF2 force constants of an adsorbate by finite differences in our DFT code (132 atoms): 457 s on 16 vCPUs (AMD EPYC)."]}